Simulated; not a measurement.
{"formula": "Pd4PtBi", "space_group": "C2/m", "property": "electric field gradients and quadrupole couplings", "method": {"name": "r²SCAN", "program": "our DFT code", "known_error": "These runs use's own PAW data, which differ from the ground state's."}, "notes": ["Spin–orbit coupling is left out, which can move the gradients at and beside Pt and Bi. In our tests it moved some heavy elements' by next to nothing, and Bi's in Bi₂Se₃ by over half.", "We haven't compared a gradient at Pt with measurement, so the known error doesn't cover it."], "caution": "Some of these results are doubtful; see the notes after them.", "structure": {"cell": {"a": 4.948, "b": 8.597, "c": 4.896, "beta": 108.59}, "sites": [["Pd", "4g", 0, 0.3288, 0], ["Pd", "4h", 0, 0.1647, 0.5], ["Pt", "2a", 0, 0, 0], ["Bi", "2d", 0, 0.5, 0.5]], "relaxed_in": "r²SCAN", "starting_structure": "a calculated one from the Alexandria database"}, "values": {"sites": {"Pd1": {"Vzz_1e21_V_per_m2": 4.5, "asymmetry": 0.61, "isotope": "105Pd", "quadrupole_coupling_size_MHz": 71.8, "highest_NQR_line_MHz": 20.3}, "Pd2": {"Vzz_1e21_V_per_m2": -4.14, "asymmetry": 0.35, "isotope": "105Pd", "quadrupole_coupling_size_MHz": 66.0, "highest_NQR_line_MHz": 19.3}, "Pt": {"Vzz_1e21_V_per_m2": 16.6, "asymmetry": 0.03}, "Bi": {"Vzz_1e21_V_per_m2": 8.99, "asymmetry": 0.54, "Vzz_axis": "towards a neighbouring Pt", "isotope": "209Bi", "quadrupole_coupling_size_MHz": 91.7, "highest_NQR_line_MHz": 14.9}}}, "ground_state": {"method": "r²SCAN", "program": "our DFT code", "energy_above_hull_meV_per_atom": 13, "magnetic_order": "none"}, "notes_on_the_results": {"notes": ["The gradients are for atoms at rest. Vzz is the tensor's principal value of largest size. A coupling is the size of eQVzz/h, for the isotope's tabulated quadrupole moment Q (Stone, IAEA, INDC(NDS)-0833, 2021, and for Bi arXiv:2503.19488). A site's number counts its element's sites in the structure's order.", "By Löwdin's projections in our DFT code, Bi's p orbital along the axis of Vzz holds 0.98 electrons, and the two across it 1.01 each on average. These counts move charge from anions to cations, so they compare only between sites with like neighbours, and to about 0.03 electron. In our tests an imbalance of under 0.2 electron followed the gradient poorly.", "The gradient at Pd1, Pd2 and Pt is what is left of large parts that cancel. In our repeats of gradients over 0.3 × 10²¹ V/m² that passed our other checks, our DFT code's and VASP's sizes differed by over a quarter at 3 of 36 sites of Pd.", "At Pd1, Pd2 and Pt, a coarser mesh of k-points may change the gradient by up to a quarter, or by 0.04 × 10²¹ V/m² where it is small."]}, "run_times": {"this_property": ["Our DFT code, r²SCAN single point with electric field gradients (6 atoms, 4,624 k-points): 35 s on 16 vCPUs (Intel Xeon).", "Our DFT code, r²SCAN single point with electric field gradients on a coarser k-mesh as a check (6 atoms, 13×13×13 k-mesh): 1.8 min on 4 vCPUs (Intel Xeon).", "Our DFT code, r²SCAN single point (6 atoms, 10×10×10 k-mesh): 37 s on 4 vCPUs (AMD EPYC).", "Together these used 19 vCPU-minutes."]}}